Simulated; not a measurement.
{"formula": "C14H12Br2N2Pb", "space_group": "C2/c", "property": "relaxed structure and formation energy", "method": {"name": "r²SCAN+rVV10", "program": "dft", "known_error": "On molecular and organic crystals with hydrogen in our tests, none with a Hubbard U, it put 14 formation energies 0.1 eV per atom below their measured enthalpies, and made volumes 5% too small, on average. Its competing phases and elements may have used any of our builds. Put on one zero, their energies agreed within 0.13 meV per atom in nine of ten, but about one magnetic run in fifty ended in another state."}, "notes": ["The values with spin–orbit coupling rest on a further run, with no atom moved. All the others leave it out.", "The hull is built from a list of measured and predicted phases of these elements, in the same method. Most of those were relaxed by a learned potential and then loosely by DFT, which in a few left the potential's cell as it was.", "Without spin–orbit coupling, which lowers free atoms of Tl, Pb, Bi and Po, the cohesive energy is too high.", "The formation energy leaves out zero-point energy, which matters with so much hydrogen.", "An organic compound can lie far above the hull and still keep, since its bonds change only over high barriers.", "The groups are judged by their atoms' distances, and leave out bonds to metals.", "A label such as H1 counts that element's sites, in the structure's order.", "The formation energy is relative to N₂ molecules, H₂ molecules, fcc Pb, graphite and solid Br₂.", "Our list of phases has no other structure of this formula, so none was compared.", "Without spin–orbit coupling, the gap in r²SCAN+rVV10 of a halide of Tl or Pb is typically about 10% too narrow."], "structure": {"cell": {"a": 18.431, "b": 11.809, "c": 7.31, "beta": 111.96}, "sites": [["N", "8f", 0.0743, 0.2886, 0.3972], ["H", "8f", 0.0653, 0.3234, 0.8829], ["H", "8f", 0.1588, 0.137, 0.7072], ["H", "8f", 0.178, 0.4288, 0.1065], ["H", "8f", 0.1772, 0.12, 0.4886], ["H", "8f", 0.2426, 0.3864, 0.7334], ["H", "8f", 0.2464, 0.191, 0.694], ["Pb", "4e", 0, 0.1024, 0.25], ["C", "8f", 0.036, 0.4024, 0.8228], ["C", "8f", 0.0383, 0.3883, 0.3268], ["C", "8f", 0.0743, 0.4937, 0.3995], ["C", "8f", 0.1455, 0.2887, 0.5381], ["C", "8f", 0.1492, 0.4916, 0.5489], ["C", "8f", 0.1842, 0.1779, 0.6105], ["C", "8f", 0.1846, 0.3901, 0.6186], ["Br", "8f", 0.0997, 0.106, 0.009]], "relaxed_in": "r²SCAN+rVV10", "before_relaxation": {"source": "a measured one from the Crystallography Open Database", "space_group": "C2/c", "cell": {"a": 18.385, "b": 11.831, "c": 7.461, "beta": 112.35}, "sites": [["N", "8f", 0.0735, 0.2838, 0.3998], ["H", "8f", 0.0598, 0.3369, 0.873], ["H", "8f", 0.1563, 0.139, 0.698], ["H", "8f", 0.1743, 0.4446, 0.103], ["H", "8f", 0.1768, 0.1235, 0.5092], ["H", "8f", 0.2345, 0.3848, 0.723], ["H", "8f", 0.2381, 0.1849, 0.6972], ["Pb", "4e", 0, 0.1002, 0.25], ["C", "8f", 0.0352, 0.4068, 0.8218], ["C", "8f", 0.0374, 0.3841, 0.327], ["C", "8f", 0.0748, 0.4889, 0.4008], ["C", "8f", 0.145, 0.2838, 0.5439], ["C", "8f", 0.1485, 0.4866, 0.5503], ["C", "8f", 0.1822, 0.1735, 0.6184], ["C", "8f", 0.1839, 0.3861, 0.6216], ["Br", "8f", 0.0971, 0.1112, 0.0129]]}}, "values": {"formation_energy_eV_per_atom": -0.132, "energy_above_hull_meV_per_atom": 142, "cohesive_energy_eV_per_atom": 5.02, "band_gap_eV": 2.44, "gap_is_direct": true, "least_direct_gap_eV": 2.44, "density_g_per_cm3": 2.59, "volume_Å3_per_atom": 11.9, "magnetic_order": "none", "formation_energy_with_spin_orbit_eV_per_atom": -0.123, "band_gap_with_spin_orbit_eV": 2.38, "least_direct_gap_with_spin_orbit_eV": 2.38, "covalent_groups_of_non_metals_per_formula_unit": {"C14H12N2": 1}, "dimensions_of_bonding": 1, "is_polar": false, "nearest_neighbours_Å": {"H–C": 1.08, "N–C": 1.33, "C–C": 1.36, "N–Pb": 2.6, "H–Br": 2.72}, "neighbours": {"N": "2 C at 1.33 and 1.36 Å (120° apart) and 1 Pb at 2.60 Å", "H1, H2, H3, H4, H5 and H6": "1 C at 1.08 to 1.10 Å", "Pb": "2 N at 2.60 Å (65° apart) and 4 Br (2 at 2.98 and 2 at 3.23 Å) [PbN₂Br₄ octahedron, angles 65 to 108°]", "C1, C5 and C7": "1 H at 1.08 to 1.09 Å and 2 C at 1.36 to 1.42 Å (C–C–C 119 to 120°)", "C2 and C4": "1 N at 1.33 to 1.36 Å and 2 C at 1.41 to 1.49 Å", "C3": "3 C (1 at 1.40 and 2 at 1.42 Å)", "C6": "3 H (2 at 1.09 and 1 at 1.10 Å) and 1 C at 1.49 Å", "Br": "1 H at 2.72 Å (bonded to another atom) and 2 Pb at 2.98 and 3.23 Å (Pb–Br–Pb 90°)"}, "shortest_distances_of_other_pairs_Å": {"Pb–C": 3.45}, "lowest_mixture_of_other_formulas": [{"formula": "C", "share_of_atoms": 0.419}, {"formula": "NH4Br", "space_group": "P-43m", "share_of_atoms": 0.387, "formation_energy_eV_per_atom": -0.6, "structure_is_from": "the Materials Project"}, {"formula": "CH4", "space_group": "I-43m", "share_of_atoms": 0.161, "formation_energy_eV_per_atom": -0.258, "structure_is_from": "the Materials Project"}, {"formula": "Pb", "share_of_atoms": 0.032}], "energy_above_that_mixture_meV_per_atom": 142}, "measured": ["Measured at 100 K: a = 18.385 Å, b = 11.831 Å, c = 7.461 Å and β = 112.35° (Sabour et al., Acta Crystallographica E, 2012; COD 2234928). The relaxed volume is 1.7% smaller. In the measured cell, the relaxed fractional coordinates put every atom but H within 0.10 Å of its measured place, and every H within 0.20 Å. A measured place of H is often rough, above all where it was found with X-rays, which hardly see H and put it too near the atom that it is bonded to."], "notes_on_the_results": {"notes": ["DFT reaches this structure both by itself and after a learned potential has taken the relaxation's first steps. No distortion of lower symmetry was looked for, except any that an order of spins or orbitals brings, so the crystal may be unstable against one.", "Through its 2 N and 4 Br, Pb shares edges with 2 Pb. That count leaves out C.", "The strongest bonds, judged by their lengths, form chains, and the shortest contact between those is H–H at 2.13 Å. Between atoms other than H it is C–C at 3.33 Å.", "No moments survive from a start with parallel spins.", "The band gap is direct, at the zone-boundary point k = (1, 0, 0). Here k is in the reciprocal axes of the conventional cell."]}, "run_times": {"relaxation_and_ground_state": ["The learned potential PET-MAD, first guess at the structure, which DFT may not use (62 atoms): 39 s on 4 vCPUs (AMD EPYC).", "r²SCAN+rVV10 single point, 3 runs (62 atoms, 12 k-points): from 11 s to 19 s (spin-polarised) on 16 vCPUs (AMD EPYC), summing to 47 s.", "r²SCAN+rVV10 relaxation, 4 runs (62 atoms): from 20 s (12 k-points, 2 steps) to 46 s (12 k-points, 13 steps) on 16 vCPUs (AMD EPYC), summing to 2.2 min.", "r²SCAN+rVV10 single point with band energies, 2 runs (62 atoms, 12 k-points): 18 s (bands at 5 k-points) and 22 s (bands at 51 k-points) on 16 vCPUs (AMD EPYC).", "r²SCAN+rVV10+SOC single point with band energies (62 atoms, 12 k-points, bands at 8 k-points): 32 s on 16 vCPUs (AMD EPYC).", "Together these used 69 vCPU-minutes."]}}